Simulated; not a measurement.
{"film": "amorphous In–Ga oxide (In:Ga = 1:2)", "defect": "one added H", "method": "Plane-wave PAW DFT in VASP 6.6.1, with the potentials In_d, Ga_d_GW, Zn, O and H, at 450 eV, in a periodic amorphous cell of about 72 metal atoms, made self-consistent at the one k-point (¼, ¼, ¼). Each run begins with a rough one in PBEsol, which in a charged cell gives a BRMIX warning, as it starts from neutral atoms. Every run is a single point at a structure that r²SCAN relaxed in our DFT code, in a cell that a learned potential had quenched. A defect's structure is a minimum from a search about one site. It needn't be the lowest there, nor its charge the stable one. The cell has one defect for about 100 O, and a uniform background cancels any charge. Its O are matched to the perfect film's by the least movement, which also names any vacant site, and a distance from the defect is from the nearest of that site and its H. r²SCAN and LAK are meta-GGAs, and HSE06 is a screened hybrid. A quadrupole coupling, as NMR sees it, is C_Q = eQV_zz/h, where V_zz is the largest principal value in size of the electric field gradient at the nucleus, with the atoms at rest and no spin. η is that tensor's asymmetry, from 0 to 1, and near 1 the sign of C_Q means little. Q is 2.85783 for ²H, −25.58 for ¹⁷O, 772 for ¹¹⁵In, 107 for ⁷¹Ga and 122 for ⁶⁷Zn, in mb (Pyykkö, Mol. Phys. 116, 1328, 2018), the last good to 8%. The cores are frozen, so their polarisation is left out. The atoms described are any H, any hydroxyl's O, the nearest metal to any H on metal and, where electrons are trapped, the nearby metal or pair of metals whose spheres gain most s electrons in r²SCAN. Beside an H, those must also match the metals that hold the electrons in our DFT code. If that leaves no O or no metal, the most changed one is added, which is that within 4 Å whose 1s level the defect moves most, up or down. In, Ga and Zn count as bonded to O within 2.65, 2.35 and 2.5 Å, and to H within 2.45, 2.2 and 2.25, and H to O within 1.3.", "film's_making": "The film is modelled by 8 cubic, periodic and stoichiometric cells of 180 atoms, with no surface and no hydrogen of their own. A learned potential cooled each from a melt, at 10 K/ps from 1,900 to 700 K, at no pressure. r²SCAN relaxed the cells to zero pressure, though a cube keeps a shear stress of about 1 GPa, and aged them: it put a vacancy (neutral, and +2) or a proton at each O, or a hydride beside each metal atom, relaxed, undid that and relaxed again, and kept any form that was over 0.04 eV lower with no O–O or metal–metal bond. A wider search can still find lower ones. A sputtered or ALD film isn't made so, and its structure may differ.", "known_errors": "Against PySCF's r²SCAN with all electrons in 11 small molecules, the gradients at In, Ga and Zn were on average 10 to 12% too small with the usual potentials, and 2 to 4% with semicore ones, which free the next s and p shells. With either they were about 4% too small at O, and 3% too large at H. In four cells of amorphous InGaZnO₄, semicore potentials raised In's by 10%, Ga's by 9% and Zn's by 4%. No value here is corrected for that. In five defects' cells with the usual potentials, a cutoff of 600 eV or four k-points moved an element's in r²SCAN by under 1% on average. No larger cell was tried, and no second code has repeated a film.", "lab_check": "Against seven measured couplings of Zn, Ga and O in crystalline oxides and hydroxides, r²SCAN's median miss was 20%, which misses our bar of 15%, LAK's 20% and HSE06's 18%. r²SCAN's were 20 to 26% too small at three Ga, 43% at the one Zn, and up to 17% too large at three O. With semicore potentials, which we tried afterwards, its median miss was 18%. We found none at In or H, or in a film.", "series": "Quadrupole couplings: added H atoms in amorphous In–Ga oxide (In:Ga = 1:2)", "cell": {"name": "cell 7, site 131", "atoms_with_no_defect": "In24 Ga48 O108", "side_Å": 13.11, "film's_density_g/cm³": 5.82}, "charge": "+1", "hydrogen_is": "a hydroxyl", "atoms_within_4_Å_of_the_defect_or_described_below,_by_their_numbers_in_this_cell,_xyz_in_Å": "H 180: 0.00 0.00 0.00; O 134: -0.30 0.46 -0.83; O 131: 0.74 -1.07 1.08; Ga 38: 1.50 1.01 -1.43; O 111: -0.61 1.40 1.97; O 147: -1.87 -1.68 0.01; In 0: -1.67 1.93 0.08; O 107: 2.13 -0.71 -1.32; In 3: -0.79 -1.69 -1.83; Ga 63: -0.95 -1.89 1.61; Ga 43: 1.80 -2.01 -0.07; O 118: 1.94 2.16 -0.08; In 15: 1.25 0.15 2.71; O 141: 0.52 -3.14 -0.80; O 171: -0.68 -0.81 3.20; O 72: -3.10 0.84 1.13; Ga 25: -2.15 0.38 2.76; O 75: 1.00 2.04 -2.86; O 159: -1.29 -0.48 -3.46; O 116: -0.78 3.74 -0.43; Ga 61: 0.97 3.76 0.23", "nuclei": [{"nucleus": "²H of atom 180", "is": "a hydroxyl's H", "neighbours_(and_how_many_O_each_metal_has)": "nearest O at 0.995 and 1.69 Å; its O has Ga at 1.97 Å (4 O), In at 2.21 Å (6 O), In at 2.42 Å (6 O)", "C_Q_MHz": {"r²SCAN": 0.201, "LAK": 0.198, "HSE06": 0.202}, "η": {"r²SCAN": 0.04, "LAK": 0.04, "HSE06": 0.03}}, {"nucleus": "¹⁷O of atom 134", "is": "a hydroxyl's O", "neighbours_(and_how_many_O_each_metal_has)": "Ga at 1.97 Å (4 O), In at 2.21 Å (6 O), In at 2.42 Å (6 O); H at 0.995 Å", "from_the_defect_Å": 1.0, "in_the_perfect_film": "Ga at 1.84 Å (4 O), In at 2.07 Å (5 O), In at 2.16 Å (6 O)", "moved_from_there_Å": 0.35, "in_the_perfect_film_in_r²SCAN": {"C_Q_MHz": 5.75, "η": 0.27}, "C_Q_MHz": {"r²SCAN": -3.74, "LAK": -4.13, "HSE06": -3.7}, "η": {"r²SCAN": 0.57, "LAK": 0.49, "HSE06": 0.61}}, {"nucleus": "⁷¹Ga of atom 38", "is": "the most changed metal within 4 Å", "neighbours": "O at 1.82, 1.83, 1.84 and 1.97 Å; nearest metal Ga at 3.07 Å", "from_the_defect_Å": 2.31, "in_the_perfect_film": "O at 1.83, 1.84, 1.84 and 1.87 Å; nearest metal Ga at 3.21 Å", "moved_from_there_Å": 0.21, "in_the_perfect_film_in_r²SCAN": {"C_Q_MHz": 11.8, "η": 0.53}, "C_Q_MHz": {"r²SCAN": 25.1, "LAK": 25.6, "HSE06": 26.1}, "η": {"r²SCAN": 0.44, "LAK": 0.43, "HSE06": 0.45}}], "other_atoms_within_4_Å": {"columns": "the atom (and its neighbours), its distance from the defect in Å, C_Q in MHz in the perfect film in r²SCAN, the same here in r²SCAN, LAK and HSE06, and η here in r²SCAN", "rows": ["O 131 (InGa2) 1.69 5.38 3.82 3.59 3.98 0.40", "O 111 (In2Ga2) 2.49 1.43 1.01 1.00 1.06 0.70", "O 147 (In2Ga) 2.51 5.55 5.37 5.03 5.60 0.36", "In 0 (6 O, was 5 O) 2.55 -132 -235 -235 -248 0.98", "O 107 (InGa2) 2.61 4.98 -5.06 -4.83 -5.18 0.97", "In 3 (6 O) 2.61 252 207 205 218 1.00", "Ga 63 (5 O, was 4 O) 2.66 16.6 15.0 15.3 15.6 0.64", "Ga 43 (4 O) 2.70 -11.5 -14.1 -14.1 -14.6 0.69", "O 118 (InGa2) 2.90 5.40 5.39 5.10 5.59 0.57", "In 15 (6 O) 2.98 -300 -322 -320 -341 0.50", "O 141 (In3Ga) 3.28 -2.42 -2.44 -2.32 -2.52 0.85", "O 171 (In2Ga2) 3.37 -3.33 2.67 2.65 2.67 0.86", "O 72 (In3Ga) 3.40 2.20 1.85 1.81 1.84 0.70", "Ga 25 (5 O) 3.52 11.5 14.0 14.2 14.5 0.39", "O 75 (InGa2) 3.66 4.78 4.89 4.55 5.08 0.68", "O 159 (InGa2) 3.72 5.17 4.51 4.14 4.76 0.59", "O 116 (In2Ga) 3.84 4.35 4.33 4.11 4.43 0.21", "Ga 61 (4 O) 3.89 16.0 17.6 17.6 18.0 0.86"]}, "run_times": ["r²SCAN ground state, with core levels and field gradients, in VASP, 2 runs (180 to 181 atoms): 566 to 735 s each on 16 vCPUs (AMD EPYC, Intel Xeon).", "LAK ground state, with core levels and field gradients, in VASP (181 atoms): 744 s on 16 vCPUs (Intel Xeon).", "HSE06 ground state, with core levels and field gradients, in VASP (181 atoms): 2,812 s on 16 vCPUs (Intel Xeon)."]}